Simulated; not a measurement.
{"formula": "NaCuZrSe2S", "space_group": "C2/m", "property": "spin–orbit splittings at the band edges", "method": {"name": "r²SCAN with spin–orbit coupling", "program": "dft", "known_error": "In our tests on 11 semiconductors with no atom heavier than tellurium, r²SCAN's split-off energies were typically 5% under the measured ones (in Carrier and Wei, arXiv:cond-mat/0403409), while its gaps are usually too narrow, and its spin splittings have had only one test against measurement (Sakano et al., arXiv:1205.3005)."}, "notes": ["The bands, and so the gap, were made self-consistent with spin–orbit coupling, with no atom moved.", "The crystal has an inversion, which with time reversal keeps every level twofold, so no band's spins are split.", "Coordinates of k are in the reciprocal axes of the conventional cell.", "The remaining notes are on the crystal's structure and ground state.", "r²SCAN puts Cu's and Ag's filled d levels too high, so such a compound's gap is typically 0.6 to 1.1 eV too narrow, and can close."], "values": {"r²SCAN_gap_without_the_coupling_eV": 0.47, "r²SCAN_gap_with_the_coupling_eV": 0.45, "valence_top_at": "zone-boundary point k = (1, 0, 0)", "conduction_bottom_at": "zone-boundary point k = (1, 0, 0)", "valence_spin_splitting_meV": 0, "valence_spin_splitting_coefficient_α_eV_Å": 0, "conduction_spin_splitting_meV": 0, "conduction_spin_splitting_coefficient_α_eV_Å": 0}, "structure": {"cell": {"a": 13.398, "b": 3.787, "c": 10.091, "beta": 93.98}, "sites": [["Na", "4i", 0.2423, 0, 0.2888], ["Cu", "4i", 0.4701, 0, 0.7451], ["Zr", "2a", 0, 0, 0], ["Zr", "2c", 0, 0, 0.5], ["Se", "4i", 0.0842, 0, 0.7564], ["Se", "4i", 0.3643, 0, 0.9258], ["S", "4i", 0.3751, 0, 0.5496]], "relaxed_in": "r²SCAN", "starting_structure": "a calculated one from the Open Quantum Materials Database"}, "ground_state": {"method": "r²SCAN", "program": "dft", "energy_above_hull_meV_per_atom": 7, "magnetic_order": "none"}, "notes_on_the_results": {"notes": ["Without the coupling, neither edge is a threefold level that lies clear of the other bands, so no split-off energy is given."]}, "run_times": {"this_property": ["r²SCAN+SOC single point with band energies (12 atoms, 81 k-points, with a search for the band edges over many further k-points): 26 s on 16 vCPUs (Intel Xeon)."]}}